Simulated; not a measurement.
{"formula": "C3H5F5N2O2V2", "space_group": "P2_1", "property": "effective masses", "method": {"name": "r²SCAN+rVV10 without spin–orbit coupling or phonons, as the bare bands' conductivity masses, averaged over each edge's carriers at 300 K", "program": "The DFT code and BoltzTraP2 26.3.1"}, "notes": ["A carrier's mass is the harmonic mean over directions.", "The distance to the next band is the least at one k-point, among the states within 0.1 eV of the edge.", "A density-of-states mass is that of one band with both spins which would hold as many carriers.", "The moments are held in their order, which a real crystal may have lost at 300 K. Another order, even of nearly the same energy, can halve or double a heavy mass.", "Values are capped at 50 mₑ. A heavier mass is only rough, and the interpolation's noise can make it far too light.", "Coordinates of k are in the reciprocal axes of the conventional cell.", "The remaining notes are on the crystal's structure and ground state.", "Without a U, the gap in r²SCAN+rVV10 of a compound with moments on an open d shell can be several times too narrow.", "r²SCAN+rVV10 can choose the wrong magnetic order, or give one to a crystal that really has none."], "caution": "Some of these results are doubtful; see the notes after them.", "values": {"electron_mass_mₑ": 12, "electron_masses_by_direction_mₑ": {"along [101]": 4.1, "along b": "over 50", "at 2° from [10−1]": "over 50"}, "electron_mass_within_layers_mₑ": 8.2, "electron_density_of_states_mass_mₑ": 12, "effective_density_of_conduction_states_at_300_K_per_cm3": 1e+21, "conduction_bottom_at": "zone-boundary point k = (0, 0, 0.5)", "distance_to_the_next_conduction_band_of_its_spin_eV": 0.0, "distance_to_the_conduction_bottom_of_the_other_spin_eV": 0.04, "hole_mass_mₑ": "over 50", "hole_masses_by_direction_mₑ": {"at 15° from the normal to the ab plane": "over 50", "at 15° from a": "over 50", "along b": "over 50"}, "hole_mass_within_layers_mₑ": "over 50", "hole_density_of_states_mass_mₑ": 19, "effective_density_of_valence_states_at_300_K_per_cm3": 2.2e+21, "valence_top_at": "near k = (0.56, 0, −0.33)", "distance_to_the_next_valence_band_of_its_spin_eV": 0.0, "distance_to_the_valence_top_of_the_other_spin_eV": 0.06}, "structure": {"cell": {"a": 7.009, "b": 17.201, "c": 7.254, "beta": 117.31}, "sites": [["V", "2a", 0.0669, -0.0039, 0.3483], ["V", "2a", 0.1387, 0.6001, 0.4124], ["V", "2a", 0.3381, 0.0976, 0.0751], ["V", "2a", 0.4139, 0.5, 0.1387], ["C", "2a", 0.1098, 0.8627, 0.8176], ["C", "2a", 0.1703, 0.748, 0.9719], ["C", "2a", 0.1804, 0.8139, 0.7142], ["C", "2a", 0.3109, 0.282, 0.7402], ["C", "2a", 0.3834, 0.2865, 0.4739], ["C", "2a", 0.4342, 0.3567, 0.5708], ["O", "2a", 0.0569, 0.9083, 0.2737], ["O", "2a", 0.1291, 0.6889, 0.3474], ["O", "2a", 0.2512, 0.1826, 0.0798], ["O", "2a", 0.327, 0.4142, 0.1284], ["N", "2a", 0.1049, 0.8203, 0.9758], ["N", "2a", 0.2163, 0.7432, 0.8137], ["N", "2a", 0.3083, 0.2413, 0.583], ["N", "2a", 0.3882, 0.352, 0.7348], ["H", "2a", 0.0646, 0.8428, 0.0842], ["H", "2a", 0.0642, 0.923, 0.7926], ["H", "2a", 0.1831, 0.7021, 0.0776], ["H", "2a", 0.204, 0.8228, 0.5792], ["H", "2a", 0.2682, 0.6937, 0.7736], ["H", "2a", 0.2488, 0.186, 0.5473], ["H", "2a", 0.2604, 0.2614, 0.8513], ["H", "2a", 0.3874, 0.2655, 0.3361], ["H", "2a", 0.4112, 0.3968, 0.8347], ["H", "2a", 0.4945, 0.4093, 0.5365], ["F", "2a", 0.061, 0.1095, 0.4679], ["F", "2a", 0.0807, 0.0561, 0.8442], ["F", "2a", 0.1291, 0.4902, 0.534], ["F", "2a", 0.1543, 0.542, 0.9061], ["F", "2a", 0.2733, 0.0414, 0.2713], ["F", "2a", 0.3427, 0.5549, 0.333], ["F", "2a", 0.3014, 0.9848, 0.6281], ["F", "2a", 0.3725, 0.6137, 0.6962], ["F", "2a", 0.4642, 0.9866, 0.0514], ["F", "2a", 0.4613, 0.1123, 0.8893]], "relaxed_in": "r²SCAN+rVV10", "starting_structure": "a measured one from the Crystallography Open Database"}, "ground_state": {"method": "r²SCAN+rVV10", "program": "dft", "energy_above_hull_meV_per_atom": 121, "magnetic_order": "ferrimagnetic"}, "notes_on_the_results": {"notes": ["Electrons, whose edge lies at the zone-boundary point k = (0, 0, 0.5): 4.10 mₑ along [101], 890 along b and 980 at 2° from [10−1], with a harmonic mean of 12.2. Within the layers the mass runs from 4.10 mₑ along [101] to 980 at 2° from [10−1], with a harmonic mean of 8.17, or 7.58 with the heavier counted as 50. Their density-of-states mass, that of one band with both spins which would hold as many carriers as all their valleys do, is 11.8 mₑ. At the edge's own wavevector, the next band of its spin lies 0.01 eV higher. Among the states within 0.1 eV of the edge, that vertical distance falls to zero. The other spin's edge lies about 0.04 eV higher.", "Holes, whose edge lies at a point near k = (0.56, 0, −0.33): 210 mₑ at 15° from the normal to the ab plane, 350 at 15° from a and 55000 along b, with a harmonic mean of 390. Within the layers the mass runs from 210 mₑ at 14° from the normal to the ab plane to 350 at 14° from a, with a harmonic mean of 260. Their density-of-states mass, that of one band with both spins which would hold as many carriers as all their valleys do, is 19.4 mₑ. Two bands of one spin meet at the edge, to within 5 meV. The other spin's edge lies about 0.06 eV lower.", "HSE06 puts the valence top at Γ, so the holes' masses may differ from these.", "The gap of these bands, 2.01 eV, is well under HSE06's, 4.38, but HSE06 can overstate the gaps of such compounds, so either may be the nearer.", "The remaining notes are on the crystal's structure and ground state.", "Its opposed V moments are equal, as in an antiferromagnet, and it counts as ferrimagnetic only because no symmetry relates their sites."], "on_the_method": {"known_error": "We have no test on magnets or on bands as narrow as its electrons' and holes', whose masses depend strongly on the functional, and whose real carriers often hop as small polarons."}}, "run_times": {"this_property": ["r²SCAN+rVV10 single point with band energies, 5 runs (76 atoms, 60 k-points, spin-polarised): from 93 s (bands at 1 k-point) to 18 min (bands at 320 k-points) on 16 vCPUs (Intel Xeon), summing to 40 min.", "BoltzTraP2, band interpolation and Boltzmann transport (76 atoms, 24 bands, 72 irreducible k-points): 6 s on 4 vCPUs (AMD EPYC).", "Together these used 11 vCPU-hours."]}}